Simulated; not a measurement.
{"formula": "Y6Sc2Zn", "space_group": "P4_2/mnm", "property": "electric field gradients and quadrupole couplings", "method": {"name": "r²SCAN", "program": "dft", "known_error": "In our tests on 74 crystals, none a known magnet or with a U, 83 quadrupole couplings lay typically 10% from the measured ones, but small ones can be far off, and in four salts with nearly degenerate d orbitals Fe's Mössbauer splittings were mostly 1.6 to 3 times too large."}, "notes": ["The gradients are for atoms at rest. Vzz is the tensor's principal value of largest size. A coupling is the size of eQVzz/h, for the isotope's tabulated quadrupole moment Q (Stone, IAEA, INDC(NDS)-0833, 2021). A site's number counts its element's sites in the structure's order.", "The gradients are those of the magnetic state, whose order, uneven filling of the orbitals or slight distortion can give a site a gradient or an asymmetry that the structure's symmetry forbids. Where it makes a site's atoms differ, the largest is given. An NQR line leaves out the hyperfine field of that order, which would split it.", "The remaining notes are on the crystal's structure and ground state.", "r²SCAN can give a metal moments that are too large, or that the real one lacks, and can choose the wrong order."], "caution": "Some of these results are doubtful; see the notes after them.", "structure": {"cell": {"a": 9.98, "c": 5.291}, "sites": [["Y", "4f", 0.3799, 0.3799, 0], ["Y", "8i", 0.0396, 0.3097, 0], ["Sc", "4g", 0.2852, 0.7148, 0], ["Zn", "2a", 0, 0, 0]], "relaxed_in": "r²SCAN", "starting_structure": "a calculated one from the Alexandria database"}, "values": {"sites": {"Y1": {"Vzz_1e21_V_per_m2": -2.87, "asymmetry": 0.52}, "Y2": {"Vzz_1e21_V_per_m2": -1.95, "asymmetry": 0.17}, "Sc": {"Vzz_1e21_V_per_m2": 1.33, "asymmetry": 0.18, "Vzz_axis": "at right angles to c", "isotope": "45Sc", "quadrupole_coupling_size_MHz": 7.08, "highest_NQR_line_MHz": 1.51}, "Zn": {"Vzz_1e21_V_per_m2": 0.1, "asymmetry": 0.56, "isotope": "67Zn", "quadrupole_coupling_size_MHz": 0.296, "highest_NQR_line_MHz": 0.084}}}, "ground_state": {"method": "r²SCAN", "program": "dft", "energy_above_hull_meV_per_atom": 100, "magnetic_order": "antiferromagnetic"}, "notes_on_the_results": {"notes": ["At Y1, Y2 and Zn, a coarser mesh of k-points may change the gradient by up to a quarter, or by 0.04 × 10²¹ V/m² where it is small."]}, "run_times": {"this_property": ["r²SCAN single point with electric field gradients, 2 runs (18 atoms, spin-polarised): 2.0 min (180 k-points) and 3.3 min (350 k-points) on 16 vCPUs (Intel Xeon)."]}}